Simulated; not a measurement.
{"formula": "GdFeCoSi2", "space_group": "I-4m2", "property": "band gap", "method": {"name": "HSE06, without phonons or spin–orbit coupling", "program": "dft", "known_error": "In our tests HSE06 closed several narrow gaps, of up to 0.3 eV, and an optical one of 0.75 eV. A zero can also be false where the real crystal has a lower symmetry."}, "notes": ["The remaining notes are on the crystal's structure and ground state.", "r²SCAN puts the magnetic metals Cr, Fe and Co too low in energy beside many of their compounds, so one that has been made can seem unstable, most of all where that element is among its competing phases.", "r²SCAN can give a metal moments that are too large, or that the real one lacks, and can choose the wrong order."], "caution": "Some of these results are doubtful; see the notes after them.", "values": {"band_gap_eV": 0.0}, "structure": {"cell": {"a": 3.942, "c": 9.62}, "sites": [["Gd", "2a", 0, 0, 0], ["Fe", "2c", 0, 0.5, 0.25], ["Co", "2d", 0, 0.5, 0.75], ["Si", "4e", 0, 0, 0.3661]], "relaxed_in": "r²SCAN", "starting_structure": "a calculated one from the Open Quantum Materials Database"}, "ground_state": {"method": "r²SCAN", "program": "dft", "energy_above_hull_meV_per_atom": 20, "band_gap_eV": 0.0, "magnetic_order": "ferrimagnetic"}, "notes_on_the_results": {"notes": ["Neither spin has a gap at the Fermi level in HSE06.", "The moments change markedly in HSE06: one on Fe is 2.10 μB, against 0.98 μB in r²SCAN.", "In a metal a hybrid usually overstates the moments of d electrons, so the larger moment needn't be the right one."]}, "run_times": {"this_property": ["HSE06 single point with band energies, 2 runs (5 atoms, 243 k-points, bands at 9 k-points, spin-polarised): 4.4 to 6.1 min each on 16 vCPUs (Intel Xeon).", "PBEsol+U single point, 2 runs (5 atoms, 32 k-points, spin-polarised): 5 to 8 s each on 4 vCPUs (Intel Xeon).", "PBEsol+U search for the lowest filling of the orbitals (5 atoms, 32 k-points, spin-polarised, light settings): 8 s on 4 vCPUs (Intel Xeon).", "Together these used 2.8 vCPU-hours."]}}